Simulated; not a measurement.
{"formula": "Y2ScN3", "space_group": "P-3m1", "property": "orbital make-up of the electronic states", "method": {"name": "r²SCAN, with Löwdin's projections of the states", "program": "our DFT code", "known_error": "In our tests on 61 crystals, our DFT code and VASP agreed within 0.05 eV on a centre and 1 point on a share nine times in ten, but another choice of orbitals often changes a share by 10 to 60% of itself, and typically moves a centre by 0.1 eV, or by 0.3 for an early metal's d and 0.7 for a metal's p."}, "notes": ["Our DFT code projects the states on free atoms' orbitals, made orthogonal by Löwdin's method, and our own script averages over energy, so counts and shares are approximate.", "A shell's centre is the mean energy of the middle 80% of its filled states, over all its element's atoms, and its marks are the means around their 10% and 90% points. Its count includes its share of the bonds, so a formally empty shell has one too.", "What a shell has below the lowest energy that is counted, as in the 2s bands of N, O and F, is left out, so its count can be short.", "Energies are from the valence-band top, and states are counted down to −12 eV. A shell may have gaps between its marks, so its centre is a mean and needn't be a level. Weight in a distant band can pull a mark far out, and the centre too.", "The shares of the highest filled and the lowest empty state are means over any states that are degenerate with them. Those within 0.3 eV can differ, since a flatter band nearby can outweigh that state.", "The rest of the states lies in shells that aren't named, such as most elements' outer s, or in no orbital, as between the atoms. Most metals' empty p shells aren't projected on, so their neighbours' counts and shares take in part of that weight.", "The d shells of Y and Sc are wide enough to take in part of the neighbours' states, so their weight in the filled states can be too high."], "caution": "The crystal's structure or ground state is in some doubt; see the notes after the results.", "structure": {"cell": {"a": 3.373, "c": 8.256}, "sites": [["Y", "2d", "1/3", "2/3", 0.3266], ["Sc", "1a", 0, 0, 0], ["N", "1b", 0, 0, 0.5], ["N", "2d", "1/3", "2/3", 0.8458]], "relaxed_in": "r²SCAN", "starting_structure": "a calculated one from the Open Quantum Materials Database"}, "values": {"filled_shells": {"Y 4d": {"electrons_per_atom": 1.4, "centre_eV": -2.19, "lower_mark_eV": -3.5, "upper_mark_eV": -1.2}, "Sc 3d": {"electrons_per_atom": 1.3, "centre_eV": -2.09, "lower_mark_eV": -3.4, "upper_mark_eV": -1.2}, "N 2p": {"electrons_per_atom": 4.2, "centre_eV": -2.0, "lower_mark_eV": -3.3, "upper_mark_eV": -1.0}}, "shares_within_0.3_eV_of_the_valence_band_top_percent": {"N 2p": 92, "Y 4d": 4, "Sc 3d": 2, "the rest": 3}, "shares_within_0.3_eV_of_the_conduction_band_bottom_percent": {"Y 4d": 61, "Sc 3d": 30, "N 2p": 8, "the rest": 1}, "shares_of_the_highest_filled_state_percent": {"N 2p": 97, "the rest": 3}, "shares_of_the_lowest_empty_state_percent": {"Y 4d": 67, "Sc 3d": 32, "the rest": 1}}, "ground_state": {"method": "r²SCAN", "program": "our DFT code", "energy_above_hull_meV_per_atom": 51, "magnetic_order": "none"}, "notes_on_the_results": {"notes": ["The remaining notes are on the crystal's structure and ground state.", "In r²SCAN, a gap as narrow as this crystal's is often half the real one, or less."]}, "run_times": {"this_property": ["Our DFT code, r²SCAN single point with density of states (6 atoms, 400 k-points, 2,527-point k-mesh for the density of states): 14 s on 4 vCPUs (AMD EPYC)."]}}